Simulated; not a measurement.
{"formula": "Cs2NaTiF6", "space_group": "C2/m", "property": "lattice thermal conductivity", "of": {"temperature_K": 300}, "method": {"name": "harmonic phonons by finite displacements in r²SCAN+U", "program": "Our DFT code for the forces and phonopy 4.13 for the interpolation, with our own scripts for the force constants and sums", "known_error": "In our tests of r²SCAN, 11 of 136 crystals with a measured structure had an imaginary mode, and in 7 crystals whose lowest mode was at 20i to 73i cm⁻¹, VASP's lay within 9 cm⁻¹ of it."}, "notes": ["Wavevectors q are in the reciprocal axes of the conventional cell.", "The remaining notes are on the crystal's structure and ground state.", "In our tests on five chlorides and bromides, the gap in r²SCAN with a U was up to 1.5 eV too narrow. We have tested no fluoride, whose gap may be several eV too narrow.", "r²SCAN+U can choose the wrong magnetic order, or give one to a crystal that really has none.", "A U can give moments to a compound with one d electron that really has none, as it does the metal SrVO₃, and VO₂, whose ions really pair.", "With a U, an order of the d orbitals can distort a crystal far more than it really does."], "caution": "Some of these results are doubtful; see the notes after them.", "structure": {"cell": {"a": 10.914, "b": 6.316, "c": 10.804, "beta": 109.77}, "sites": [["Cs", "4i", 0.1311, 0, 0.3817], ["Cs", "4i", 0.2797, 0, 0.8464], ["Na", "4i", 0.406, 0, 0.2096], ["Ti", "2a", 0, 0, 0], ["Ti", "2d", 0, 0.5, 0.5], ["F", "4i", 0.1903, 0, 0.1109], ["F", "4i", 0.3935, 0, 0.6194], ["F", "8j", 0.037, 0.2274, 0.8918], ["F", "8j", 0.1073, 0.28, 0.6159]], "relaxed_in": "r²SCAN+U (U = 1.4 eV on Ti)", "starting_structure": "a calculated one from the Materials Project"}, "values": {"conductivity_W_per_m_K": null}, "ground_state": {"method": "r²SCAN+U", "program": "our DFT code", "energy_above_hull_meV_per_atom": 0, "magnetic_order": "ferromagnetic", "kind_of_order_is_decided_in_this_method": false}, "notes_on_the_results": {"notes": ["No conductivity was calculated, since the Boltzmann equation needs every phonon to be real.", "There are imaginary modes at 6 of the 6 wavevectors that were calculated. The lowest calculated mode is 103i cm⁻¹ at the zone-boundary point q = (1, 0, 0). It has 89% of its kinetic energy on F and 11% on Na. F moves furthest. So the crystal would distort at 0 K, unless zero-point motion prevents it. Heat can make such a structure stable, which harmonic phonons can't show.", "Its d or f orbitals are ordered, and how its modes split depends on which of their states the search found.", "The remaining notes are on the crystal's structure and ground state.", "The crystal's relaxation began in space group R-3m with 20 atoms in the primitive cell, and didn't keep that symmetry.", "The magnetic order is undecided, since the lowest states are too close to rank with confidence."]}, "run_times": {"this_property": ["Our DFT code, r²SCAN+U single point, 160 runs (spin-polarised): from 29 s (20 atoms, 120 k-points) to 4.7 min (40 atoms, 60 k-points) on 16 vCPUs (AMD EPYC), summing to 6.6 h.", "Our DFT code, PBEsol+U single point, 4 runs (20 atoms, spin-polarised): from 11 s (18 k-points, light settings) to 26 s (30 k-points) on 4 vCPUs (AMD EPYC), summing to 72 s.", "Our DFT code, PBEsol+U search for the lowest filling of the orbitals, 2 runs (20 atoms, 9 k-points, spin-polarised, light settings): 14 to 73 s each on 4 vCPUs (AMD EPYC).", "Our DFT code, PBEsol+U relaxation, 2 runs (20 atoms, spin-polarised): 22 s (108 k-points, 2 steps) and 25 s (30 k-points, 8 steps) on 16 vCPUs (AMD EPYC).", "Our DFT code, PBEsol+U single point with band energies, 2 runs (20 atoms, 108 k-points, spin-polarised): 14 s (bands at 5 k-points) and 23 s (bands at 69 k-points) on 16 vCPUs (AMD EPYC).", "Our DFT code, PBEsol+U DFPT permittivity and Born charges with their ground state (20 atoms, 30 k-points, further k-points of its own for the field's response, spin-polarised): 97 s on 16 vCPUs (AMD EPYC).", "phonopy, phonon spectrum and thermal properties from given force constants (20 atoms): 9 s on 4 vCPUs (AMD EPYC).", "phonopy, phonon density of states from given force constants (20 atoms): 4 s on 4 vCPUs (AMD EPYC).", "Together these used 107 vCPU-hours."]}}